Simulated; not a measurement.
{"material": "Rh(001) on Pb-ended PbTiO₃(100) (tetragonal perovskite structure)", "family": "metal films on oxides and halides", "design": {"metal": "Rh(001)", "substrate": "PbTiO3(100):Pb"}, "interface": "Rh(001) on Pb-ended PbTiO₃(100) (tetragonal perovskite structure)", "metal_structure": "fcc", "model": "A clean film on a clean face, at 0 K. It is strained to a common cell with at least six of its atoms to a layer, and never to a smaller one or a multiple of that, even where the two lattices match, so it usually meets the face at many different sites. The work of adhesion is the work to part them, or twice the metal's surface energy if that is less. The contact angle follows from it by the Young–Dupré equation.", "method": "r²SCAN+rVV10 with PAW at 450 eV, in the DFT code. The learned potential PET-MAD searched for the face's reconstruction and the film's placing, and DFT relaxed the lowest that it found, with the ceramic's lower half held and the film's outer layers rigid. There is no dipole correction. Each material's crystal and surface energy, and an insulator's band edges, were calculated once beforehand, and aren't among this design's timed runs.", "check_against_measurements": {"summary": "The work of adhesion was compared with published wetting, mostly read at second hand (Harding 1970, Ogino 1973, Li 1992, Gladkikh 2015, and others). Nearly all is of liquid drops, whose works were divided by 0.78, the median ratio of the liquids' measured tensions to the calculated surface energies. On 46 pairs, changes were 0.73 J/m² off, against 0.84 for predicting none, but changes of substrate alone were no better than predicting none, and Fe, Co and Ni on silica came out about 1 J/m² too low. So the least change is supported only for a change of metal. A single contact angle, fitted to all pairs, does better, at 0.60. Pairs that reacted in the laboratory were left out, though some are allowed here, such as Ti on MgO. The angle was not scored, and the height and the barrier are unchecked. Three pairs that were found later, on Y₂O₃ and BaTiO₃, were missed by 0.4 to 0.6 J/m², and leave those figures nearly as they are. Only 16 of the listed crystals were compared, so the rest are unchecked, as are films of Sb, Bi and compounds.", "properties": {"work of adhesion": {"bar": "missed, with an error in a change of 0.73 J/m² where at most 0.45 was allowed, and 73% of signs right where 80% were needed", "least_change_taken_as_resolved": "0.8 J/m²"}}, "failed": {"a work of adhesion's change between two substrates": "an error in a change of 0.68 J/m², against a bar of 0.45 and 0.60 for predicting no change"}}, "warnings": ["This face's ending names its highest atoms, or an ionic crystal's highest cation, which needn't make up its whole outer plane.", "There is no Hubbard U, and no spin unless the metal is a magnet, so electrons that pass to the oxide's cations are poorly described.", "There is no spin–orbit coupling, which weakens the bonds of metallic bismuth, and lowers the conduction edge of a compound of lead or bismuth."], "work_of_adhesion_J_per_m2": 1.36, "work_to_part_J_per_m2": 1.36, "work_to_part_before_sides_relax_J_per_m2": 1.75, "work_to_part_by_PET_MAD_J_per_m2": 0.8, "given_back_as_sides_relax_J_per_m2": {"film": 0.21, "ceramic": 0.18}, "contact_angle_degrees": 124, "metal_surface_energy_J_per_m2": 3.08, "ceramic_surface_energy_mean_of_both_faces_J_per_m2": 1.07, "first_layer_above_highest_ceramic_atom_angstrom": 2.23, "first_layer_to_nearest_ceramic_atom": {"Rh–Ti": {"least_angstrom": 4.01, "mean_angstrom": 4.44, "film_atoms": 9, "film_atoms_near_the_least": 4, "near_means_within_angstrom": 0.35}, "Rh–O": {"least_angstrom": 2.16, "mean_angstrom": 2.82, "film_atoms": 9, "film_atoms_near_the_least": 4, "near_means_within_angstrom": 0.35}, "Rh–Pb": {"least_angstrom": 2.6, "mean_angstrom": 2.87, "film_atoms": 9, "film_atoms_near_the_least": 7, "near_means_within_angstrom": 0.35}}, "in_the_top_angstrom_of_a_cell_of_the_bare_face": "1 Pb and 1 O", "area_angstrom2": 65.3, "film_principal_strains": [0.049, -0.0357], "angle_as_laid_between_film_shortest_in_plane_bond_and_face_shortest_repeat_degrees": 0.0, "k_mesh": [3, 3, 1], "electron_barrier_with_HSE06_edges_eV": 1.45, "ceramic_HSE06_gap_on_its_mesh_eV": 2.93, "barrier_range_over_the_middle_atoms_eV": 0.19, "barrier_definition": "The bulk's HSE06 conduction edge, lined up on the electrostatic potential at the slab's middle atoms, less the slab's r²SCAN+rVV10 Fermi level. The range is the span of those atoms' line-ups. That span is between single sites of a thin, relaxed slab, and isn't the mean's error. In 173 test designs the innermost atoms alone moved the mean by at most about 0.25 eV.", "bulk_HSE06_and_r2SCAN_edges_seconds_on_16_CPUs": 9, "crystals": ["PbTiO₃ is indexed in P4mm, with a = 3.874 Å, c = 4.215 Å, as DFT relaxed it. It started from the Crystallography Open Database's entry 2107521, which PET-MAD relaxed first."], "structure_relaxed_by_PET_MAD": {"cell_angstrom": [[7.749, 0.0, 0.0], [0.0, 8.43, 0.0], [0.0, 0.0, 28.682]], "elements": ["Ti", "Ti", "Ti", "Ti", "O", "O", "O", "O", "O", "O", "O", "O", "Pb", "Pb", "Pb", "Pb", "O", "O", "O", "O", "Ti", "Ti", "Ti", "Ti", "O", "O", "O", "O", "O", "O", "O", "O", "Pb", "Pb", "Pb", "Pb", "O", "O", "O", "O", "Ti", "Ti", "Ti", "Ti", "O", "O", "O", "O", "O", "O", "O", "O", "Pb", "Pb", "Pb", "Pb", "O", "O", "O", "O", "Rh", "Rh", "Rh", "Rh", "Rh", "Rh", "Rh", "Rh", "Rh", "Rh", "Rh", "Rh", "Rh", "Rh", "Rh", "Rh", "Rh", "Rh", "Rh", "Rh", "Rh", "Rh", "Rh", "Rh", "Rh", "Rh", "Rh", "Rh", "Rh", "Rh", "Rh", "Rh", "Rh", "Rh", "Rh", "Rh"], "positions_angstrom": [[1.937, 1.942, 5.698], [1.937, 6.157, 5.698], [5.811, 1.942, 5.698], [5.811, 6.157, 5.698], [1.937, 3.693, 5.649], [1.937, 7.908, 5.649], [5.811, 3.693, 5.649], [5.811, 7.908, 5.649], [7.748, 1.622, 5.5], [7.748, 5.837, 5.5], [3.874, 1.622, 5.5], [3.874, 5.837, 5.5], [0.0, 8.373, 7.38], [0.0, 4.158, 7.38], [3.874, 8.373, 7.38], [3.874, 4.158, 7.38], [1.937, 1.634, 7.504], [1.937, 5.849, 7.504], [5.811, 1.634, 7.504], [5.811, 5.849, 7.504], [1.937, 1.966, 9.474], [1.937, 6.181, 9.474], [5.812, 1.966, 9.474], [5.812, 6.181, 9.474], [1.937, 3.73, 9.474], [1.937, 7.945, 9.474], [5.812, 3.73, 9.474], [5.812, 7.945, 9.474], [0.0, 1.606, 9.474], [0.0, 5.821, 9.474], [3.874, 1.606, 9.474], [3.874, 5.821, 9.474], [0.008, 0.013, 11.356], [0.006, 4.28, 11.377], [3.872, 0.008, 11.357], [3.877, 4.268, 11.379], [1.955, 1.57, 11.387], [1.958, 5.856, 11.397], [5.792, 1.574, 11.386], [5.79, 5.852, 11.398], [1.929, 1.992, 13.373], [1.932, 6.138, 13.44], [5.839, 1.991, 13.357], [5.832, 6.138, 13.432], [1.936, 3.76, 13.278], [2.001, 7.936, 13.491], [5.817, 3.76, 13.279], [5.747, 7.938, 13.482], [0.003, 1.596, 13.263], [0.001, 5.898, 13.295], [3.877, 1.624, 13.383], [3.878, 5.788, 13.407], [7.779, -0.031, 15.182], [7.753, 4.01, 15.224], [3.926, 0.064, 15.12], [3.886, 4.162, 15.221], [1.828, 1.767, 15.281], [1.878, 5.719, 15.311], [5.902, 1.748, 15.273], [5.864, 5.725, 15.31], [6.437, 8.109, 17.678], [6.398, 5.496, 17.344], [6.414, 10.756, 17.305], [3.868, 8.088, 17.734], [3.87, 5.324, 17.711], [3.877, 10.915, 17.626], [9.054, 8.117, 17.688], [9.091, 5.487, 17.351], [9.09, 10.799, 17.324], [7.741, 9.599, 19.388], [7.742, 6.58, 19.372], [7.738, 3.86, 19.108], [5.17, 9.562, 19.457], [5.176, 6.686, 19.487], [5.19, 3.89, 19.397], [2.568, 9.564, 19.458], [2.56, 6.686, 19.489], [2.543, 3.886, 19.393], [6.451, 8.116, 21.288], [6.451, 5.306, 21.288], [6.451, 10.926, 21.288], [3.868, 8.116, 21.288], [3.868, 5.306, 21.288], [3.868, 10.926, 21.288], [9.034, 8.116, 21.288], [9.034, 5.306, 21.288], [9.034, 10.926, 21.288], [7.742, 9.521, 23.182], [7.742, 6.711, 23.182], [7.742, 3.901, 23.182], [5.159, 9.521, 23.182], [5.159, 6.711, 23.182], [5.159, 3.901, 23.182], [2.576, 9.521, 23.182], [2.576, 6.711, 23.182], [2.576, 3.901, 23.182]]}, "structure_relaxed_by_DFT": {"cell_angstrom": [[7.749, 0.0, 0.0], [0.0, 8.43, 0.0], [0.0, 0.0, 28.682]], "elements": ["Ti", "Ti", "Ti", "Ti", "O", "O", "O", "O", "O", "O", "O", "O", "Pb", "Pb", "Pb", "Pb", "O", "O", "O", "O", "Ti", "Ti", "Ti", "Ti", "O", "O", "O", "O", "O", "O", "O", "O", "Pb", "Pb", "Pb", "Pb", "O", "O", "O", "O", "Ti", "Ti", "Ti", "Ti", "O", "O", "O", "O", "O", "O", "O", "O", "Pb", "Pb", "Pb", "Pb", "O", "O", "O", "O", "Rh", "Rh", "Rh", "Rh", "Rh", "Rh", "Rh", "Rh", "Rh", "Rh", "Rh", "Rh", "Rh", "Rh", "Rh", "Rh", "Rh", "Rh", "Rh", "Rh", "Rh", "Rh", "Rh", "Rh", "Rh", "Rh", "Rh", "Rh", "Rh", "Rh", "Rh", "Rh", "Rh", "Rh", "Rh", "Rh"], "positions_angstrom": [[1.937, 1.942, 5.698], [1.937, 6.157, 5.698], [5.811, 1.942, 5.698], [5.811, 6.157, 5.698], [1.937, 3.693, 5.649], [1.937, 7.908, 5.649], [5.811, 3.693, 5.649], [5.811, 7.908, 5.649], [7.748, 1.622, 5.5], [7.748, 5.837, 5.5], [3.874, 1.622, 5.5], [3.874, 5.837, 5.5], [0.0, 8.373, 7.38], [0.0, 4.158, 7.38], [3.874, 8.373, 7.38], [3.874, 4.158, 7.38], [1.937, 1.634, 7.504], [1.937, 5.849, 7.504], [5.811, 1.634, 7.504], [5.811, 5.849, 7.504], [1.937, 1.966, 9.474], [1.937, 6.181, 9.474], [5.812, 1.966, 9.474], [5.812, 6.181, 9.474], [1.937, 3.73, 9.474], [1.937, 7.945, 9.474], [5.812, 3.73, 9.474], [5.812, 7.945, 9.474], [0.0, 1.606, 9.474], [0.0, 5.821, 9.474], [3.874, 1.606, 9.474], [3.874, 5.821, 9.474], [0.002, -0.001, 11.323], [0.001, 4.275, 11.357], [3.874, -0.007, 11.338], [3.874, 4.258, 11.356], [1.961, 1.568, 11.379], [1.951, 5.874, 11.392], [5.787, 1.568, 11.38], [5.797, 5.875, 11.392], [1.907, 2.001, 13.332], [1.932, 6.135, 13.412], [5.843, 2.001, 13.327], [5.817, 6.134, 13.411], [1.914, 3.769, 13.228], [2.057, 7.946, 13.507], [5.834, 3.769, 13.227], [5.69, 7.945, 13.508], [-0.0, 1.585, 13.22], [-0.001, 5.942, 13.292], [3.874, 1.643, 13.376], [3.874, 5.778, 13.349], [7.755, -0.006, 15.156], [7.749, 4.039, 15.197], [3.884, 0.124, 15.079], [3.874, 4.168, 15.171], [1.808, 1.802, 15.232], [1.905, 5.676, 15.258], [5.936, 1.799, 15.231], [5.84, 5.674, 15.257], [6.447, 8.085, 17.643], [6.408, 5.494, 17.332], [6.422, 10.702, 17.285], [3.872, 8.062, 17.634], [3.871, 5.321, 17.663], [3.875, 10.917, 17.564], [9.047, 8.091, 17.644], [9.082, 5.494, 17.334], [9.077, 10.73, 17.291], [7.746, 9.612, 19.326], [7.747, 6.544, 19.326], [7.745, 3.86, 19.177], [5.169, 9.54, 19.394], [5.175, 6.691, 19.438], [5.185, 3.869, 19.326], [2.577, 9.541, 19.394], [2.57, 6.692, 19.438], [2.559, 3.866, 19.324], [6.455, 8.101, 21.239], [6.455, 5.291, 21.239], [6.455, 10.911, 21.239], [3.872, 8.101, 21.239], [3.872, 5.291, 21.239], [3.872, 10.911, 21.239], [9.038, 8.101, 21.239], [9.038, 5.291, 21.239], [9.038, 10.911, 21.239], [7.747, 9.506, 23.133], [7.747, 6.696, 23.133], [7.747, 3.886, 23.133], [5.164, 9.506, 23.133], [5.164, 6.696, 23.133], [5.164, 3.886, 23.133], [2.581, 9.506, 23.133], [2.581, 6.696, 23.133], [2.581, 3.886, 23.133]]}, "run_times": ["search of a film's placings with PET-MAD (96 atoms): 65 s on 16 vCPUs (Intel Xeon).", "r²SCAN+rVV10 relaxation of a slab, 5 runs (36 to 96 atoms): 42 to 583 s each on 16 vCPUs (AMD EPYC, Intel Xeon).", "r²SCAN+rVV10 levels of a slab (96 atoms): 162 s on 16 vCPUs (Intel Xeon)."]}